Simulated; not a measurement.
{"formula": "CsCuS4", "space_group": "P2_12_12_1", "property": "point defect", "of": {"defect": "F on S's site", "site": ["S", "4a", 0.1818, 0.9007, 0.0963]}, "method": {"name": "HSE06 supercell at one k-point, with the atoms held where r²SCAN+rVV10 left them after a search in PBEsol, and corrected for its size", "program": "VASP 6.6.1, with our DFT code for the band gap and the permittivities, and pydefect 0.10.1 for the correction"}, "notes": ["Charges from +1 to −1 were calculated, in a supercell of 48 atoms whose images lie 10.2 Å apart. There, at one mean-value k-point, away from Γ, VASP relaxed 13 defect structures with PBEsol, and then, with r²SCAN+rVV10, the best at each charge that the defect held. A relaxation stops, often at its first step in the second functional, once it is predicted to gain under 4 meV more in the first or 8 meV in the second, and that gain is counted. One that runs out of steps may have up to 50 meV left. The size correction (after Kumagai and Oba) uses a static permittivity of 5.4 to 8.6 by axis. Of three sites it is on the one that is lowest at a charge of +1, by 0.29 and 1.06 eV in PBEsol. Its other charges were started only there, and on another site its levels may differ. Of the four sites that S has, only three were calculated.", "Only the nearest neighbours are listed, so longer bonds may be left out.", "The remaining notes are on the crystal's structure and ground state.", "r²SCAN+rVV10 puts Cu's and Ag's filled d levels too high, so such a compound's gap is typically 0.6 to 1.1 eV too narrow, and can close."], "caution": "Some of these results are doubtful; see the notes after them.", "structure": {"cell": {"a": 5.208, "b": 8.713, "c": 13.472}, "sites": [["Cs", "4a", 0.1633, 0.0713, 0.3353], ["Cu", "4a", 0.0338, 0.1423, 0.0623], ["S", "4a", 0.0682, 0.568, 0.9239], ["S", "4a", 0.1212, 0.706, 0.5926], ["S", "4a", 0.1506, 0.3597, 0.8486], ["S", "4a", 0.1818, 0.9007, 0.0963]], "relaxed_in": "r²SCAN+rVV10", "starting_structure": "a measured one from the Crystallography Open Database"}, "values": {"host_band_gap_eV": 2.85, "stable_charges": [1, 0, -1], "transition_levels": [{"charges": "+1/0", "above_valence_band_eV": 0.31, "below_conduction_band_eV": 2.54}, {"charges": "0/-1", "above_valence_band_eV": 1.29, "below_conduction_band_eV": 1.56}]}, "ground_state": {"method": "r²SCAN+rVV10", "program": "our DFT code", "energy_above_hull_meV_per_atom": 5, "magnetic_order": "none"}, "notes_on_the_results": {"notes": ["VASP then ran HSE06 on three of the defect's structures and on the perfect cell, with the atoms held. Those are the states that were stable in r²SCAN or might become so, and the hybrid hasn't tested any other charge. The valence-band top is the perfect cell's highest level, moved by r²SCAN's step from its k-point to the true top, and the gap of 2.8 eV is HSE06's by our DFT code.", "As the Fermi level rises through the gap, the defect's charge goes from +1 to 0, then −1. (+1/0) lies 0.31 eV above the valence-band top and 2.54 eV below the conduction-band bottom. (0/−1) lies 1.29 eV above the valence-band top and 1.56 eV below the conduction-band bottom.", "Counting from the valence-band top, the study from r²SCAN+rVV10's energies, in the same gap, has (+1/0) at 0.55 eV; (0/−1) at 1.36 eV.", "At a charge of +1, it has 1 Cu at 1.96 Å, where S had 1 S at 2.05 Å and 1 Cu at 2.29 Å (of which 1 S is now 2.88 Å away), and lies 0.7 Å off the site, and one S atom has moved 0.8 Å away from the defect's site. At a charge of 0, with one unpaired electron and 64% of the atoms' spin on one Cu and two S, it has 1 Cu at 2.00 Å, where S had 1 S at 2.05 Å and 1 Cu at 2.29 Å (of which 1 S is now 3.10 Å away), and lies 0.6 Å off the site, and 2 S atoms have moved 1.0 to 1.3 Å off their sites. At a charge of −1, it has 1 Cu at 2.03 Å, where S had 1 S at 2.05 Å and 1 Cu at 2.29 Å (of which 1 S is now 3.06 Å away), and lies 1.0 Å off the site, and one S atom has moved 1.1 Å off its site.", "HSE06 often makes so wide a gap too narrow, by a few tenths of an eV or, in the widest, by over 2 eV, so levels may lie further from one edge or both than is given, and one just inside the true gap may be missed."], "on_the_method": {"known_error": "Twenty donors' levels were 0.13 eV from measured ones on average, but the eight deeper than 0.1 eV were 0.3 off and the worst 1.2."}}, "run_times": {"this_property": ["Our DFT code, r²SCAN single point (24 atoms, 16 k-points): 16 s on 4 vCPUs (AMD EPYC).", "Our DFT code, r²SCAN single point (24 atoms, 60 k-points): 18 s on 16 vCPUs (AMD EPYC).", "Our DFT code, r²SCAN single point with band energies, 3 runs (24 atoms, 16 k-points): from 12 s (bands at 19 k-points) to 35 s (bands at 48 k-points) on 16 vCPUs (AMD EPYC), summing to 64 s.", "Our DFT code, HSE06 single point with band energies (24 atoms, 20 k-points, bands at 3 k-points): 5.0 min on 32 vCPUs (Intel Xeon).", "Our DFT code, r²SCAN single point with band energies (24 atoms, 54 k-points, bands at 4 k-points): 11 s on 16 vCPUs (AMD EPYC).", "Our DFT code, r²SCAN DFPT Γ-point phonons, permittivity and Born charges with their ground state (24 atoms, 30 k-points, further k-points of its own for the field's response): 2.4 min on 16 vCPUs (AMD EPYC).", "pydefect, finite-size charge corrections, 14 runs: 2 to 4 s each on 4 vCPUs, summing to 37 s.", "Its runs, timed or not, include those on the perfect crystal, and the semilocal search for the defect's structures."]}}